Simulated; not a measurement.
{"formula": "Pt3Cu2Zn", "space_group": "P-3m1", "property": "relaxed structure and formation energy", "method": {"name": "r²SCAN", "program": "our DFT code", "known_error": "On alloys and other crystals with few anions or none in our tests, it missed measured formation enthalpies by 0.05 eV per atom and volumes by 1.5% on average. Its competing phases and elements may have used any of our builds. Put on one zero, their energies agreed within 0.13 meV per atom in nine of ten, but about one magnetic run in fifty ended in another state."}, "notes": ["A learned potential took the relaxation's first steps, and DFT finished it. No distortion of lower symmetry was looked for, except any that an order of spins or orbitals brings, so the crystal may be unstable against one.", "The values with spin–orbit coupling rest on a further run, with no atom moved. All the others leave it out. In our tests on six compounds, our DFT code and VASP differed by 0.01 eV per atom on average in the coupling's effect on the formation energy.", "The hull is built from a list of measured and predicted phases of these elements, in the same method. Most of those were relaxed by a learned potential and then loosely by DFT, which in a few left the potential's cell as it was.", "In our tests the cohesive energies of 22 transition metals missed by 0.4 eV per atom on average, and a compound carries its elements' errors in proportion.", "The states at the Fermi level are averaged over about 0.1 eV.", "A label such as Pt1 counts that element's sites, in the structure's order.", "The formation energy is relative to fcc Pt, fcc Cu and hcp Zn."], "structure": {"cell": {"a": 4.251, "c": 5.21}, "sites": [["Pt", "1a", 0, 0, 0], ["Pt", "2d", "1/3", "2/3", 0.3337], ["Cu", "2d", "1/3", "2/3", 0.8381], ["Zn", "1b", 0, 0, 0.5]], "relaxed_in": "r²SCAN", "before_relaxation": {"source": "a calculated one from the Alexandria database", "space_group": "P-3m1", "cell": {"a": 4.301, "c": 5.262}, "sites": [["Pt", "1a", 0, 0, 0], ["Pt", "2d", "1/3", "2/3", 0.3333], ["Cu", "2d", "1/3", "2/3", 0.8378], ["Zn", "1b", 0, 0, 0.5]]}}, "values": {"formation_energy_eV_per_atom": -0.329, "energy_above_hull_meV_per_atom": 10, "cohesive_energy_eV_per_atom": 4.71, "band_gap_eV": 0.0, "states_at_fermi_level_per_eV_per_atom": 0.29, "unenhanced_sommerfeld_coefficient_mJ_per_K2_per_mol_of_atoms": 0.69, "density_g_per_cm3": 15.84, "volume_Å3_per_atom": 13.59, "magnetic_order": "none", "formation_energy_with_spin_orbit_eV_per_atom": -0.306, "band_gap_with_spin_orbit_eV": 0.0, "states_at_fermi_level_with_spin_orbit_per_eV_per_atom": 0.29, "dimensions_of_bonding": 3, "is_polar": false, "nearest_neighbours_Å": {"Pt–Cu": 2.58, "Pt–Zn": 2.6}, "neighbours": {"Pt1": "6 Cu at 2.60 Å, 2 Zn at 2.60 Å and 6 Pt at 3.01 Å", "Pt2": "5 Cu (1 at 2.58, 3 at 2.61 and 1 at 2.63 Å), 3 Zn at 2.60 Å and 6 Pt (3 at 3.00 and 3 at 3.01 Å)", "Cu": "8 Pt at 2.58 to 2.63 Å, 3 Cu at 2.98 Å and 3 Zn at 3.02 Å", "Zn": "8 Pt at 2.60 Å and 6 Cu at 3.02 Å"}, "lowest_mixture_of_other_formulas": [{"formula": "PtCu", "space_group": "R-3m", "share_of_atoms": 0.556, "formation_energy_eV_per_atom": -0.184, "structure_is_from": "the Materials Project"}, {"formula": "Pt4CuZn3", "space_group": "I4/mmm", "share_of_atoms": 0.444, "formation_energy_eV_per_atom": -0.532, "structure_is_from": "Alexandria"}], "energy_above_that_mixture_meV_per_atom": 10}, "notes_on_the_results": {"notes": ["Another structure of this formula, one from Alexandria in space group Cmmm, lies 3 meV per atom below the crystal, which counts as a tie, and has nearly the same volume.", "No lower state came from starting with parallel spins.", "Its electrons could fill whole bands, but these overlap the next by at least 1.71 eV."]}, "run_times": {"relaxation_and_ground_state": ["The learned potential PET-MAD, first guess at the structure, which DFT may not use (6 atoms): 10 s on 4 vCPUs (Intel Xeon).", "Our DFT code, r²SCAN single point, 5 runs (6 atoms): from 7 s (448 k-points, light settings) to 14 s (1,152 k-points) on 4 vCPUs (AMD EPYC), summing to 50 s.", "Our DFT code, r²SCAN relaxation (6 atoms, 525 k-points, 5 steps): 15 s on 4 vCPUs (AMD EPYC).", "Our DFT code, r²SCAN single point with band energies (6 atoms, 486 k-points, bands at 330 k-points): 19 s on 4 vCPUs (AMD EPYC).", "Our DFT code, r²SCAN single point with density of states (6 atoms, 288 k-points, 2,304-point k-mesh for the density of states): 15 s on 4 vCPUs (AMD EPYC).", "Our DFT code, r²SCAN+SOC single point with density of states (6 atoms, 288 k-points, 2,304-point k-mesh for the density of states): 18 s on 16 vCPUs (AMD EPYC).", "Together these used 12 vCPU-minutes."]}}